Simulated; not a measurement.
{"formula": "C10H14CrN2NaO8", "space_group": "C2/c", "property": "Bader charges", "method": {"name": "r²SCAN+rVV10, with Bader's analysis of the density", "program": "our DFT code", "known_error": "In our tests on over 100 crystals, our DFT code's and VASP's mean charges of an element differed by 0.01 e in the median, and by about 0.3 e at most, in perchlorates, where our DFT code's match a calculation with all the electrons."}, "notes": ["Sites are numbered by element in the order of the structure's list, and are given only where an element's atoms differ by 0.05 e or more.", "A Bader charge is not an oxidation state: in a salt it's usually smaller, and in an alloy it also counts how the atoms share the space.", "Our own script averages the atoms' charges, and gives any maximum of the density on a bond between two like atoms of a non-metal or metalloid to those atoms.", "The remaining notes are on the crystal's structure and ground state.", "Without a U, the gap in r²SCAN+rVV10 of a compound with moments on an open d shell can be several times too narrow.", "r²SCAN+rVV10 can choose the wrong magnetic order, or give one to a crystal that really has none."], "caution": "The crystal's structure or ground state is in some doubt; see the notes after the results.", "values": {"mean_charges_e": {"Na": 0.91, "Cr": 1.83, "C": 0.84, "O": -1.26, "N": -1.11, "H": 0.08}, "charges_of_unlike_sites_e": {"C1": 1.72, "C2": 1.72, "C3": 0.26, "C4": 0.25, "C5": 0.25, "H1": 0.06, "H2": 0.08, "H3": 0.12, "H4": 0.09, "H5": 0.04, "H6": 0.07, "H7": 0.1}, "mean_basin_volumes_Å3": {"Na": 9.5, "Cr": 7.8, "C": 6.8, "O": 16.5, "N": 8.5, "H": 5.5}}, "structure": {"cell": {"a": 16.426, "b": 6.09, "c": 13.569, "beta": 113.23}, "sites": [["Na", "4e", 0, 0.4761, 0.25], ["Cr", "4a", 0, 0, 0], ["C", "8f", 0.108, 0.2009, 0.6894], ["C", "8f", 0.1134, 0.1531, 0.4096], ["C", "8f", 0.1456, 0.3169, 0.096], ["C", "8f", 0.166, 0.0292, 0.9835], ["C", "8f", 0.1739, 0.0604, 0.6645], ["O", "8f", 0.0274, 0.2064, 0.6191], ["O", "8f", 0.0404, 0.2099, 0.4177], ["O", "8f", 0.1335, 0.308, 0.7732], ["O", "8f", 0.1391, 0.2342, 0.3439], ["N", "8f", 0.1326, 0.0808, 0.0676], ["H", "8f", 0.1042, 0.4142, 0.0269], ["H", "8f", 0.1264, 0.3475, 0.1628], ["H", "8f", 0.157, 0.173, 0.9321], ["H", "8f", 0.2084, 0.0431, 0.2339], ["H", "8f", 0.2154, 0.359, 0.1197], ["H", "8f", 0.2366, 0.0115, 0.5193], ["H", "8f", 0.2239, 0.1672, 0.655]], "relaxed_in": "r²SCAN+rVV10", "starting_structure": "a measured one from the Crystallography Open Database"}, "ground_state": {"method": "r²SCAN+rVV10", "program": "our DFT code", "energy_above_hull_meV_per_atom": 155, "magnetic_order": "ferromagnetic", "kind_of_order_is_decided_in_this_method": false}, "notes_on_the_results": {"notes": ["The remaining notes are on the crystal's structure and ground state.", "Its volume ends 6% smaller than in the measured structure from which it began. The calculation leaves out thermal and zero-point expansion.", "The magnetic order is undecided, since the lowest states are too close to rank with confidence."]}, "run_times": {"this_property": ["Our DFT code, r²SCAN+rVV10 single point with Bader charges (72 atoms, 72 k-points, spin-polarised): 1.9 min on 16 vCPUs (AMD EPYC)."]}}